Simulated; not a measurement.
{"material": "amorphous Si₃₃S₆₇", "nominal_atomic_percent": {"S": 67.0, "Si": 33.0}, "how_its_cells_were_made": "A learned potential (a NEP) cooled 6 melts of about 100 atoms (starting temperature 1200 K) at 0.7 K/ps, under 0.3 GPa, and another, PET-MAD, annealed them. VASP, in r²SCAN+rVV10 without spin, then relaxed each glass's atoms and volume at 0 K. The melts were cooled under a load, which was chosen to bring six trial glasses near their measured densities. So fast a quench leaves more disorder than a real glass has, and the composition may really crystallise or unmix.", "cell": "Number 2 of 6. One cell's values scatter about the glass's.", "atoms_in_the_cell": {"S": 67, "Si": 33}, "structure": {"method": "A learned potential's quench, last relaxed in r²SCAN+rVV10 by our DFT code.", "cubic_cell_side_angstrom": 14.318, "positions_angstrom": {"S": [[7.92, 11.69, 13.09], [13.58, 3.71, 6.55], [8.54, 7.88, 6.07], [0.74, 8.19, 9.93], [11.33, 3.24, 2.96], [6.84, 2.42, 4.76], [2.09, 12.25, 7.18], [0.85, 7.52, 1.27], [13.28, 5.42, 9.53], [2.78, 0.13, 9.6], [5.29, 12.48, 9.12], [5.97, 5.39, 10.7], [0.8, 7.03, 6.75], [4.08, 7.96, 11.08], [5.31, 14.02, 12.26], [4.8, 2.82, 13.28], [13.48, 11.01, 12.89], [2.28, 5.62, 11.92], [11.2, 13.7, 14.27], [9.42, 9.96, 8.82], [1.65, 10.21, 7.19], [8.68, 12.05, 2.2], [6.24, 8.14, 8.43], [13.38, 11.31, 9.27], [9.47, 6.72, 9.15], [13.04, 8.6, 3.93], [11.76, 8.58, 11.16], [2.18, 10.67, 0.75], [13.32, 2.05, 0.66], [2.57, 4.09, 6.45], [5.5, 4.15, 2.17], [9.87, 3.19, 6.23], [1.96, 8.8, 4.05], [12.24, 8.3, 7.69], [10.79, 10.22, 0.22], [4.42, 8.58, 1.8], [14.02, 13.05, 1.51], [2.35, 0.52, 0.63], [8.63, 5.03, 3.18], [6.44, 13.09, 4.55], [8.2, 0.19, 7.01], [5.82, 1.83, 9.88], [1.03, 1.66, 3.35], [13.71, 1.93, 9.45], [10.77, 11.93, 11.32], [7.59, 8.49, 11.62], [5.21, 6.19, 13.96], [8.16, 2.04, 12.37], [6.62, 9.75, 4.02], [9.7, 8.75, 3.18], [11.26, 6.04, 5.22], [13.78, 3.86, 12.36], [0.57, 5.35, 3.78], [9.87, 4.37, 14.07], [9.45, 11.35, 5.74], [1.86, 4.02, 0.69], [2.4, 11.01, 10.44], [5.2, 12.13, 1.66], [4.78, 10.33, 13.01], [9.67, 0.21, 4.15], [11.51, 6.51, 1.62], [8.12, 1.85, 1.51], [2.14, 2.15, 11.87], [2.34, 12.74, 3.74], [7.52, 9.04, 0.64], [2.11, 4.23, 8.48], [13.77, 0.04, 12.19]], "Si": [[8.42, 13.18, 5.3], [10.82, 8.4, 9.29], [4.29, 10.42, 0.76], [0.89, 10.17, 9.18], [8.34, 8.25, 8.16], [0.05, 1.98, 11.52], [6.07, 1.66, 12.0], [2.32, 8.92, 1.94], [8.07, 3.19, 14.15], [13.27, 0.05, 0.03], [4.36, 6.05, 11.97], [12.44, 10.65, 11.05], [8.76, 10.77, 0.49], [1.48, 13.98, 2.47], [5.95, 4.24, 0.04], [3.13, 12.44, 9.03], [8.58, 9.6, 4.83], [6.83, 9.85, 13.1], [4.83, 14.27, 10.19], [14.3, 3.79, 8.55], [1.52, 3.88, 12.91], [1.1, 2.09, 1.3], [13.86, 7.17, 8.47], [0.76, 5.09, 5.89], [10.37, 4.73, 1.76], [11.34, 7.42, 3.57], [0.46, 7.47, 3.37], [6.05, 7.56, 10.47], [11.52, 11.82, 13.32], [6.74, 11.64, 3.01], [10.32, 4.3, 4.5], [8.71, 1.55, 5.47], [7.25, 3.21, 2.87]]}}, "density": {"method": "The volume that VASP's r²SCAN+rVV10 gave after the learned potential's quench.", "known_error": "It was about 4% under the measured density in 32 chalcogenide glasses and films.", "g_per_cm3": 1.74}, "thermal_conductivity": {"method": "Calculated by the harmonic theory of Allen and Feldman, in r²SCAN+rVV10 without spin, by our plane-wave PAW DFT code. That relaxed the cell's atoms again at its volume, to 0.003 eV/Å, and found its force constants by perturbation theory, at 300 eV and Γ. They were interpolated to 4×4×4 wavevectors, with the long-ranged forces of the Born charges. A mode's diffusivity sums its couplings to the others by the heat flux, and we gave that sum's delta function a Gaussian's standard deviation of 0.82 meV, which is four spacings of the lower half of the modes. The modes have Bose–Einstein statistics, and the structure is frozen at every temperature. Anharmonicity, the long free paths of sound waves, any electrons' heat and a film's interfaces are left out.", "known_error": "It usually reads low, and it failed its check on changes. For about 35 chalcogenide glasses and films at room temperature, it gave a median of about 0.75 of the measured value, and 0.6 to 1.15 for eight in ten. Most bulk selenides read about 0.7, as did Ge₂Sb₂Te₅, the best-measured film, while one laboratory's films and two Te-rich glasses mostly read high. It followed the changes among bulk Ge–Ga–Se glasses, but among like tellurides it did worse than assuming none. Other temperatures are unchecked, and many such glasses soften or crystallise below 600 K.", "cautions": ["Some of these results are doubtful; see the notes after them."], "at_300_k_w_per_m_k": 0.24, "along_x_y_and_z_at_300_k_w_per_m_k": [0.248, 0.26, 0.213], "by_temperature_w_per_m_k": {"100 K": 0.168, "150 K": 0.198, "200 K": 0.218, "250 K": 0.231, "300 K": 0.24, "400 K": 0.251, "500 K": 0.257, "600 K": 0.261}, "notes_on_the_results": {"cautions": ["In this cell, some interpolated modes away from Γ are imaginary, and are left out."]}}, "dielectric_response": {"method": "Perturbation theory in r²SCAN+rVV10 by our DFT code, on one shifted k-point, with the ions' part from the harmonic modes at Γ. One soft mode can dominate that part in a cell.", "known_error": "These weren't checked against measurements, and defect levels in a quenched cell's gap can inflate them. In 99 chalcogenide cells the electronic constant was a median 6% above that of a method in VASP, and the static one 9%.", "electronic_dielectric_constant": 3.5, "static_dielectric_constant": 4.85, "mean_born_charges_e": {"S": -1.16, "Si": 2.35}}, "run_times": ["r²SCAN+rVV10 relaxation, perturbation theory with a field and Allen–Feldman sums in our DFT code (100 atoms): 431 s on 16 vCPUs (AMD EPYC)."]}